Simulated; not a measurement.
{"formula": "Li3NiCoMnO6", "space_group": "C2", "property": "the electronic and static permittivities, Born charges and optical vibrations at Γ", "method": {"name": "the dielectric response, starting from the crystal as relaxed in HSE06", "program": "our DFT code", "run_in": "HSE06", "as_run": ["Our DFT code calculated the response to a field and the vibrations at Γ by perturbation theory in HSE06, for the relaxed crystal, in its magnetic order. The force constants come from a coarser k-mesh than usual, on which soft polar vibrations come out too soft."], "by_quantity": ["birefringence: HSE06, of the electrons alone, at long wavelengths; in size", "refractive index: HSE06, of the electrons alone, at long wavelengths"], "in_general": "Perturbation theory gives the electronic permittivity and, except in most magnets, the Born charges. Where it can't take the ground state's functional, another stands in. Harmonic vibrations give the ions' part. Against measurements, r²SCAN's electronic permittivity was typically 5% off (HSE06's 2%), at worst 31% high or 66% low, and the top frequency 3%. Across 120 crystals, r²SCAN's static permittivity was typically 4% off below 20, and 21% above. Our DFT code gives the electrons' response and force constants. A repeat uses VASP. Our own scripts take slopes where runs give only forces or Berry phases, impose symmetry and sum rules, find the modes, and apply Gonze and Lee's formulas.", "caveats": ["The real crystal has Ni, Co and Mn mixed on one site. This is an ordered model of it."]}, "notes": ["Our DFT code calculated the response to a field and the vibrations at Γ by perturbation theory in HSE06, for the relaxed crystal, in its magnetic order. The force constants come from a coarser k-mesh than usual, on which soft polar vibrations come out too soft."], "structure": {"cell": {"a": 4.943, "b": 8.543, "c": 5.011, "beta": 109.35}, "sites": [["Li", "2a", 0, 0, 0], ["Li", "2a", 0, 0.3333, 0], ["Li", "2a", 0, 0.6705, 0], ["Ni", "2b", 0, 0.1672, 0.5], ["Co", "2b", 0, 0.8337, 0.5], ["Mn", "2b", 0, 0.5001, 0.5], ["O", "4c", 0.2206, 0.6653, 0.7241], ["O", "4c", 0.2466, 0.4907, 0.2797], ["O", "4c", 0.2498, 0.345, 0.7222]], "relaxed_in": "HSE06", "starting_structure": "a calculated one from the Materials Project"}, "values": {"electronic_permittivity": 4.77, "static_permittivity": 16.3, "refractive_index": 2.183, "birefringence": 0.447, "lowest_optical_vibration_at_Γ_in_cm⁻¹": 185, "highest_vibration_at_Γ_without_the_longitudinal_shift_in_cm⁻¹": 632, "highest_vibration_at_Γ_with_the_longitudinal_shift_in_cm⁻¹": 715}, "notes_on_the_results": {"notes": ["Electronic permittivity ε∞, with the ions held: 5.36 along b, and from 3.53 to 5.41 in the plane of a and c, with a mean of 4.77. Well below the gap and above the vibrations, the mean gives a refractive index of 2.183, and the birefringence is 0.447.", "Born charges in e, as means over directions, with their range over an element's sites: Li +1.29 to +1.30, Ni +1.86, Co +2.32, Mn +3.92, O −2.02 to −1.99.", "Static permittivity, with the ions free and the cell held: 17.5 along b, and from 11.5 to 19.9 in the plane of a and c, with a mean of 16.3. Of the 11.5 that the ions add to the mean, 1.97 comes from the vibration at 216 cm⁻¹ (kinetic energy 92% Li), 1.96 from that at 185 cm⁻¹ (50% Li and 31% Ni) and 1.29 from that at 200 cm⁻¹ (48% Li and 32% Ni). The polar vibrations' mean frequency, weighted by what each adds and taken over inverse squares, is 260 cm⁻¹.", "Optical vibrations at Γ, without the longitudinal shift, run from 185 to 632 cm⁻¹, and number 33. The lowest one's kinetic energy is 50% Li and 31% Ni, and the highest one's 100% O. With the field that a long polar wave brings, the highest frequency in any direction is 715 cm⁻¹, and that vibration's kinetic energy is 64% O and 18% Mn."]}, "run_times": {"this_calculation": ["Our DFT code, HSE06 DFPT Γ-point phonons with their ground state (24 atoms, 18 k-points, spin-polarised): 3.6 h on 16 vCPUs (AMD EPYC).", "Our DFT code, HSE06 single point (24 atoms, 18 k-points, spin-polarised): 27 s on 16 vCPUs (AMD EPYC).", "Our DFT code, HSE06 DFPT permittivity and Born charges with their ground state (24 atoms, 18 k-points, spin-polarised): 14 min on 16 vCPUs (AMD EPYC).", "Together these used 62 vCPU-hours."]}}